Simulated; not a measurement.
{"material": "amorphous SiO₂/largely crystalline HfO₂ with an oxide layer of 75% Tb and 25% Sc", "family": "dipole layers between amorphous silica and largely crystalline hafnia", "design": {"dopant": "Sc", "codopant": "Tb", "share": 75}, "added_cations_1e14_per_cm2": {"Sc": 1.81, "Tb": 5.44}, "method": "Learned potentials made this structure. NEP89 quenched the two films, and PET-MAD relaxed them, and then, with every mass set to 25 u, melted the middle of the stack at 5000 K, held it at 3200 K for 4.5 ps, cooled it to 1400 K in 9 ps and then to 100 K, and relaxed it. r²SCAN in our DFT code at 500 eV (PAW, Γ point, dipole correction) then relaxed it for up to 12 steps, towards 0.12 eV/Å. Atoms tagged 0 stayed where the potentials put them, and those tagged 2 moved as one body. The undoped stacks' and crystalline oxides' values were calculated beforehand in our DFT code, with the same PAW files. A threshold shift is the vacuum step of a blank, which is the same stack with a layer of HfO₂, less this stack's. The learned potential is poor for open 4f shells, so it melted Y in place of Tb, and only the DFT relaxation tells the two apart. There Tb is trivalent, with its 4f electrons held in the core, so their levels are left out of the gap.", "check_against_measurements": "This method missed its check: for six elements, differences between mean shifts were 0.32 V off, where 0.25 was allowed and predicting no change gives 0.44. That supports a large change's direction, and not its size. The other quantities are unchecked. Measured with Sc alone, in other stacks: −0.05 V for a whole film of its oxide, with fixed charge taken out (Adachi et al., ECS Transactions 11(4), 157, 2007). No measured shift was compared for Tb.", "limits": "There is no silicon channel, gate metal or fixed charge, and the layer was put at the interface by hand. The potentials have no explicit long-range electrostatics. PET-MAD's energies favour large dipoles more than r²SCAN's do, so it probably exaggerates differences between layers. The slab's free faces can set its gap. The melt's height is fixed by an assumed volume for each oxide, which the added thickness mostly repeats.", "note": "This is one small glass. Its step scatters from glass to glass by 0.6 to 1.2 V, depending on the layer, so only the mean of many is a prediction. A state's shares are as our DFT code divides it among the atoms, and another division would give other shares.", "caution": "Some of these results are doubtful; see the notes after them.", "zero_of_the_shifts": "The blank only adds HfO₂ to HfO₂, which should shift nothing, yet its vacuum step lies 0.26 ± 0.05 V from that of the stack with no layer, for an unknown cause. So the zero of these shifts is unsure by about that much, and those from the blank were mostly more negative than the measured ones. This layer's mean shift is negative from the blank and positive from the stack with no layer, so the calculation doesn't show which way it moves a threshold.", "threshold_shift_of_all_cells_V": {"mean": -0.254, "standard_error": 0.078, "cells": 127, "mean_from_the_stack_with_no_layer": 0.014}, "r2SCAN": {"vacuum_step_hafnia_less_silica_eV": -2.045, "slab_gap_eV": 4.077, "highest_filled_state_shares": {"O": 0.96, "Si": 0.01, "Hf": 0.02, "Tb": 0.01, "Sc": 0.0}, "lowest_empty_state_shares": {"O": 0.4, "Si": 0.0, "Hf": 0.59, "Tb": 0.0, "Sc": 0.0}, "threshold_shift_V": 0.991, "largest_force_left_eV_per_angstrom": 0.105, "dopants": {"Sc": {"effective_coordination_number": 5.19, "oxygen_bond_angstrom": 2.074, "share_of_its_oxygens_on_Si": 0.18, "share_of_its_oxygens_on_Hf": 0.82}, "Tb": {"effective_coordination_number": 5.07, "oxygen_bond_angstrom": 2.267, "share_of_its_oxygens_on_Si": 0.28, "share_of_its_oxygens_on_Hf": 0.72}}, "Si_O_Si_bridges": 42, "oxygens_on_one_Si": 13, "O_O_bonds": 0}, "structure_from_the_learned_potentials": {"cell_angstrom": [10.5, 10.5, 29.0], "elements": "O Si O O O Si Si Si Si O O Si O O Si O O Si O O O Si O O O O O Si Si Si O O O O O Si O Si O Si O O O Si Si O O O Si Si O O Si O Si O O O O O O Si O O Si O O O O O O Si Hf O O Hf O Hf O Hf O O Hf O Hf O O O O O Hf Hf Hf O O Hf O O O Hf O Hf O Hf O O O O Hf Hf Hf Hf O Hf O O O Hf O O O O O Hf O Hf O O O O Hf O O O O Hf O O O O O Hf O O O Tb O O O O Tb Tb O O O O O Sc O Tb Sc O Tb Tb", "tags": "00010110100001111010110111100011010001011100000110011110100001100101011122221121112222111111222122112222111122111222211221212211111221112122221111111111111111111111", "positions_angstrom": [[9.705, 2.914, 5.291], [5.353, 4.503, 6.702], [2.316, 9.972, 5.816], [5.88, 3.696, 10.62], [0.91, 6.389, 7.632], [0.99, 2.85, 19.804], [6.119, 9.302, 11.302], [0.956, 6.766, 6.033], [1.983, 4.917, 10.762], [6.154, 0.969, 7.898], [7.594, 1.298, 5.729], [10.492, 2.656, 8.442], [0.578, 3.699, 7.346], [7.32, 8.489, 10.499], [4.461, 2.893, 10.884], [1.937, 4.665, 9.157], [1.681, 10.134, 10.465], [9.18, 1.547, 6.068], [5.462, 10.184, 10.111], [6.654, 5.392, 6.323], [0.472, 1.624, 11.844], [4.148, 7.736, 13.208], [1.204, 1.643, 8.82], [0.455, 9.688, 12.794], [0.566, 4.868, 11.558], [7.029, 0.823, 15.211], [8.326, 1.887, 11.717], [7.882, 5.614, 7.328], [3.874, 9.891, 6.353], [2.011, 6.292, 8.818], [3.194, 3.91, 11.231], [6.466, 6.172, 10.037], [5.508, 2.968, 6.185], [4.82, 2.176, 12.306], [10.183, 0.298, 5.718], [0.75, 9.684, 6.282], [4.953, 0.424, 5.65], [7.756, 7.129, 9.72], [9.308, 1.839, 7.666], [1.348, 0.258, 11.957], [9.764, 0.374, 9.94], [2.67, 0.52, 12.793], [0.666, 5.363, 5.209], [6.073, 1.426, 6.332], [3.725, 6.947, 6.515], [9.153, 5.271, 6.484], [5.13, 4.514, 8.323], [6.693, 10.072, 12.644], [9.646, 1.75, 10.879], [10.303, 4.247, 6.025], [4.221, 5.457, 6.058], [9.831, 3.043, 9.866], [0.739, 0.138, 9.239], [0.092, 7.162, 12.591], [6.304, 4.689, 9.429], [3.804, 10.355, 7.917], [0.588, 8.239, 14.995], [2.442, 7.147, 5.579], [4.506, 8.368, 6.278], [0.769, 9.697, 7.915], [0.193, 8.203, 5.816], [9.842, 5.96, 11.812], [8.724, 5.394, 12.829], [7.91, 7.113, 7.979], [4.909, 0.551, 8.867], [2.115, 6.604, 10.439], [7.689, 4.542, 8.549], [4.248, 1.873, 9.633], [3.37, 6.848, 8.111], [4.908, 8.392, 11.932], [9.126, 6.532, 10.427], [0.895, 8.267, 13.395], [0.947, 6.478, 23.352], [0.938, 2.476, 21.784], [0.946, 5.001, 21.968], [4.444, 1.224, 23.364], [0.998, 3.815, 18.29], [0.918, 7.72, 19.535], [2.696, 5.328, 23.784], [7.612, 9.684, 18.49], [2.841, 9.754, 17.497], [2.673, 3.514, 14.255], [6.194, 3.887, 22.258], [6.196, 0.076, 23.791], [0.943, 1.221, 23.364], [7.942, 10.255, 21.97], [9.532, 8.636, 20.035], [8.206, 0.844, 19.262], [2.306, 6.201, 19.439], [5.302, 2.786, 14.795], [3.512, 1.878, 13.949], [4.499, 2.898, 19.43], [7.945, 6.477, 23.355], [4.441, 7.725, 21.777], [0.944, 10.256, 21.963], [5.541, 1.567, 16.417], [2.693, 2.518, 23.738], [7.94, 2.477, 21.778], [3.087, 5.959, 16.304], [4.386, 9.616, 18.885], [6.197, 7.767, 23.732], [7.944, 1.226, 23.362], [4.446, 10.252, 21.975], [2.694, 3.886, 22.262], [9.888, 3.4, 20.109], [4.502, 4.952, 18.8], [2.864, 8.696, 20.091], [0.768, 7.819, 17.582], [6.194, 9.139, 22.26], [9.694, 9.142, 22.248], [8.2, 6.831, 19.936], [4.208, 6.728, 19.952], [3.489, 2.928, 17.497], [4.445, 6.472, 23.359], [2.688, 7.77, 23.729], [9.687, 2.522, 23.74], [7.94, 7.727, 21.769], [9.754, 4.731, 18.008], [1.16, 1.406, 19.124], [9.696, 5.332, 23.782], [4.444, 5.001, 21.969], [2.538, 3.484, 20.169], [9.695, 7.772, 23.719], [2.252, 1.208, 17.401], [4.441, 2.473, 21.779], [2.693, 9.138, 22.254], [8.353, 3.23, 14.677], [8.723, 9.789, 16.724], [7.912, 4.965, 18.829], [6.21, 3.509, 20.282], [8.22, 5.254, 14.761], [9.696, 0.078, 23.78], [6.195, 5.326, 23.783], [0.818, 1.309, 16.125], [3.76, 0.909, 15.742], [7.878, 2.741, 19.417], [2.69, 0.075, 23.783], [6.165, 2.528, 18.056], [7.944, 5.004, 21.967], [0.947, 7.726, 21.766], [6.192, 2.518, 23.733], [9.693, 3.889, 22.263], [6.216, 6.466, 20.045], [6.149, 9.286, 19.994], [9.543, 5.673, 16.27], [6.197, 5.986, 17.711], [2.529, 8.072, 13.429], [3.987, 1.01, 19.155], [4.717, 8.342, 14.653], [8.921, 2.938, 17.601], [9.219, 1.54, 16.002], [6.939, 1.997, 13.241], [10.085, 6.121, 19.535], [5.91, 10.147, 17.42], [4.314, 6.158, 13.155], [6.4, 5.332, 15.631], [4.599, 7.619, 18.197], [2.692, 4.845, 17.893], [7.855, 7.601, 18.091], [4.264, 4.864, 14.784], [9.55, 7.938, 16.327], [8.124, 7.492, 14.942], [6.767, 9.147, 14.721], [2.582, 8.09, 16.097]]}, "structure_after_r2SCAN": {"cell_angstrom": [10.5, 10.5, 29.0], "elements": "O Si O O O Si Si Si Si O O Si O O Si O O Si O O O Si O O O O O Si Si Si O O O O O Si O Si O Si O O O Si Si O O O Si Si O O Si O Si O O O O O O Si O O Si O O O O O O Si Hf O O Hf O Hf O Hf O O Hf O Hf O O O O O Hf Hf Hf O O Hf O O O Hf O Hf O Hf O O O O Hf Hf Hf Hf O Hf O O O Hf O O O O O Hf O Hf O O O O Hf O O O O Hf O O O O O Hf O O O Tb O O O O Tb Tb O O O O O Sc O Tb Sc O Tb Tb", "tags": "00010110100001111010110111100011010001011100000110011110100001100101011122221121112222111111222122112222111122111222211221212211111221112122221111111111111111111111", "positions_angstrom": [[9.705, 2.914, 5.291], [5.353, 4.503, 6.702], [2.316, 9.972, 5.816], [5.857, 3.679, 10.619], [0.91, 6.389, 7.632], [1.224, 2.484, 19.51], [6.136, 9.221, 11.217], [0.956, 6.766, 6.033], [2.02, 4.874, 10.711], [6.154, 0.969, 7.898], [7.594, 1.298, 5.729], [10.492, 2.656, 8.442], [0.578, 3.699, 7.346], [7.374, 8.467, 10.441], [4.449, 2.856, 10.846], [2.02, 4.655, 9.106], [1.626, 10.096, 10.434], [9.18, 1.547, 6.068], [5.488, 10.186, 10.096], [6.654, 5.392, 6.323], [0.28, 1.492, 11.863], [4.145, 7.549, 12.949], [1.204, 1.643, 8.82], [0.37, 9.52, 12.704], [0.592, 4.744, 11.46], [7.158, 0.593, 15.067], [8.128, 1.785, 11.433], [7.882, 5.614, 7.328], [3.874, 9.891, 6.353], [2.011, 6.292, 8.818], [3.188, 3.849, 11.207], [6.5, 6.15, 10.057], [5.508, 2.968, 6.185], [4.768, 2.078, 12.241], [10.183, 0.298, 5.718], [0.75, 9.684, 6.282], [4.953, 0.424, 5.65], [7.785, 7.098, 9.679], [9.308, 1.839, 7.666], [1.22, 0.161, 11.916], [9.727, 0.335, 9.84], [2.549, 0.413, 12.733], [0.666, 5.363, 5.209], [6.073, 1.426, 6.332], [3.725, 6.947, 6.515], [9.153, 5.271, 6.484], [5.13, 4.514, 8.323], [6.668, 9.916, 12.61], [9.544, 1.684, 10.783], [10.303, 4.247, 6.025], [4.221, 5.457, 6.058], [9.831, 3.026, 9.863], [0.724, 0.137, 9.205], [0.066, 6.978, 12.52], [6.302, 4.676, 9.432], [3.804, 10.355, 7.917], [0.689, 8.014, 14.836], [2.442, 7.147, 5.579], [4.506, 8.368, 6.278], [0.769, 9.697, 7.915], [0.193, 8.203, 5.816], [9.854, 5.819, 11.652], [8.698, 5.174, 12.563], [7.91, 7.113, 7.979], [4.909, 0.551, 8.867], [2.087, 6.575, 10.44], [7.689, 4.542, 8.549], [4.225, 1.86, 9.593], [3.37, 6.848, 8.111], [4.914, 8.269, 11.728], [9.181, 6.485, 10.308], [0.914, 8.104, 13.237], [1.189, 6.101, 23.057], [1.18, 2.099, 21.489], [1.188, 4.624, 21.673], [4.686, 0.847, 23.069], [1.232, 3.43, 17.991], [1.149, 7.319, 19.247], [2.938, 4.951, 23.489], [7.812, 9.334, 18.212], [2.968, 9.363, 17.297], [2.699, 3.291, 14.251], [6.436, 3.511, 21.963], [6.438, -0.301, 23.495], [1.185, 0.844, 23.068], [8.184, 9.878, 21.674], [9.77, 8.271, 19.741], [8.426, 0.492, 18.966], [2.55, 5.811, 19.141], [5.342, 2.514, 14.693], [3.509, 1.656, 13.884], [4.74, 2.546, 19.174], [8.187, 6.1, 23.059], [4.683, 7.348, 21.481], [1.186, 9.879, 21.667], [5.64, 1.265, 16.247], [2.935, 2.141, 23.443], [8.182, 2.101, 21.483], [3.318, 5.656, 16.055], [4.591, 9.221, 18.585], [6.439, 7.39, 23.437], [8.186, 0.849, 23.067], [4.688, 9.876, 21.68], [2.936, 3.509, 21.967], [10.136, 3.034, 19.82], [4.731, 4.568, 18.509], [3.108, 8.308, 19.81], [0.931, 7.348, 17.312], [6.436, 8.762, 21.965], [9.936, 8.765, 21.953], [8.431, 6.457, 19.646], [4.451, 6.345, 19.664], [3.722, 2.548, 17.23], [4.687, 6.095, 23.064], [2.93, 7.393, 23.434], [9.929, 2.145, 23.445], [8.182, 7.35, 21.474], [10.0, 4.39, 17.712], [1.403, 1.022, 18.883], [9.938, 4.956, 23.487], [4.686, 4.624, 21.674], [2.772, 3.112, 19.876], [9.937, 7.396, 23.424], [2.44, 0.832, 17.134], [4.683, 2.097, 21.484], [2.935, 8.762, 21.959], [8.482, 2.941, 14.416], [8.854, 9.464, 16.433], [8.16, 4.603, 18.534], [6.453, 3.161, 20.0], [8.343, 4.953, 14.497], [9.938, -0.299, 23.485], [6.437, 4.949, 23.487], [1.033, 0.956, 15.84], [3.901, 0.502, 15.534], [8.113, 2.391, 19.115], [2.932, -0.301, 23.488], [6.42, 2.244, 17.787], [8.186, 4.628, 21.672], [1.189, 7.35, 21.47], [6.434, 2.142, 23.438], [9.935, 3.513, 21.968], [6.453, 6.082, 19.756], [6.363, 8.92, 19.705], [9.681, 5.33, 15.996], [6.418, 5.578, 17.414], [2.551, 7.977, 13.193], [4.336, 0.653, 18.75], [4.774, 8.001, 14.425], [9.182, 2.596, 17.32], [9.39, 1.229, 15.682], [6.912, 1.73, 13.111], [10.316, 5.73, 19.283], [6.101, 9.716, 17.092], [4.198, 5.971, 12.794], [6.509, 5.017, 15.282], [4.856, 7.242, 17.915], [2.927, 4.463, 17.582], [8.082, 7.252, 17.816], [4.382, 4.658, 14.434], [9.659, 7.582, 16.109], [8.2, 7.191, 14.773], [6.828, 8.879, 14.686], [2.717, 7.771, 15.82]]}, "notes_on_the_results": {"known_limit": "Where our DFT code holds a lanthanide's 4f shell in the core, it uses pslibrary's PAW files with an added f projector. That projector was set by agreement with VASP, so a repeat in VASP isn't wholly independent. "}, "run_times": ["melt and quench of 2 cells with the learned potential PET-MAD, 64 runs (164 atoms): 1,965 to 4,419 s each on 4 vCPUs (AMD EPYC, Intel Xeon).", "r²SCAN relaxation in our DFT code, 128 runs (164 atoms): 109 to 863 s each on 16 vCPUs (AMD EPYC, Intel Xeon).", "HSE06 single point in our DFT code, 4 runs (164 atoms): 542 to 845 s each on 16 vCPUs (AMD EPYC, Intel Xeon)."]}